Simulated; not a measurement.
{"formula": "BaNi5Si3", "space_group": "Cmcm", "property": "optical response and colour of a metal", "method": {"name": "r²SCAN", "program": "dft", "known_error": "In our tests on 21 metals, its reflectance near 633 nm missed the measured one by 4 percentage points in the median, but by 19 to 28 in copper, TiN and AuAl₂, and in an earlier test by 38 in VN."}, "notes": ["The spectrum is that of independent particles, without local fields or spin–orbit coupling. The free electrons' damping isn't calculated, but taken as 0.1 eV. The transitions between bands are smeared by 0.1 eV, and their lifetimes, which would smooth peaks and dips, are left out.", "A reflectance is a flat surface's at normal incidence, and the colour is that of its mirror reflection in daylight. They and ε are means over polarisations. The film is free-standing and has that mean ε, and the sunlight is AM1.5G. The sphere is far smaller than the wavelength, and a value for a range is a mean over photon energy.", "The lowest plasmon is taken as the first energy at which ε₁ rises through zero with an ε₂ under 2, or under 5 if that zero is sharp. The strongest peak of energy loss can lie far higher. Over 8 eV ε₁ often grazes zero, so the plasmon can be many eV wide, and another zero could have counted. Its energy hasn't been tested against measurement."], "structure": {"cell": {"a": 3.691, "b": 11.953, "c": 11.902}, "sites": [["Ba", "4c", 0, 0.168, 0.25], ["Ni", "4a", 0, 0, 0], ["Ni", "8f", 0, 0.1944, 0.5613], ["Ni", "8f", 0, 0.4491, 0.1446], ["Si", "4c", 0, 0.8972, 0.25], ["Si", "8f", 0, 0.3828, 0.5311]], "relaxed_in": "r²SCAN", "starting_structure": "a guess, made by putting other elements into a known structure and scaling its cell"}, "values": {"unscreened_plasma_energy_of_free_electrons_eV": 2.82, "least_unscreened_plasma_energy_over_polarisations_eV": 2.52, "polarisation_of_plasmon_and_onset": "along a", "lowest_plasmon_eV": 13.05, "interband_onset_eV": null, "reflectance_percent": {"450 nm": 51, "550 nm": 54, "633 nm": 58, "650 nm": 58}, "permittivity_at_633_nm": {"ε1": -5.1, "ε2": 18}, "interband_ε2": {"0.5 eV": 67, "0.75 eV": 48, "1 eV": 35, "1.25 eV": 29, "1.5 eV": 26, "2 eV": 18, "3 eV": 8.2, "5 eV": 6.3}, "plasmonic_quality_−ε1/ε2_at_633_nm": 0.27, "colour_CIELAB": {"L*": 79, "a*": 2, "b*": 4, "C*": 5}, "sunlight_absorbed_by_an_opaque_piece_percent": 42, "daylight_through_a_10_nm_film_percent": 30, "width_of_hyperbolic_range_eV": 0.0, "absorption_of_a_small_sphere_in_water_um2_per_um3": {"400 to 700 nm": 22, "700 to 1350 nm": 5.3}, "mean_interband_ε2_from_800_to_2500_nm": 38}, "ground_state": {"method": "r²SCAN", "program": "dft", "energy_above_hull_meV_per_atom": 2, "magnetic_order": "none"}, "notes_on_the_results": {"notes": ["The free electrons' plasma energy is 2.82 eV (3.3 along a, 2.5 along b and 2.5 along c). The plasmon is given for light polarised along a, where the crystal conducts best. That polarisation's ε₁ first rises through zero at 3.53 eV, but with an ε₂ of 7.1 that is too damped to count as a plasmon. The lowest zero that is sharp, or has little loss, is the plasmon at 13.05 eV.", "For light polarised along a, the ε₂ of the transitions between bands is already over 1 at 0.3 eV, the lowest energy that is looked at, so no onset is given. A clear window, in which it stays under 1 just above the plasmon, is looked for only where the plasmon lies under 5 eV.", "At 633 nm, by axis, ε is −7.8 + 23i along a, −6.8 + 15i along b and −0.59 + 17i along c. Depending on the polarisation, it reflects 63% along a, 60% along b and 52% along c, a contrast of 11 points.", "The absorption of a small sphere of it in water has no strong, clear peak between 0.5 and 5 eV, but rises to 55 μm² per μm³ by 5 eV. The sphere's plasmon needs ε₁ near −3.5 and a small ε₂.", "From 0.3 eV, the lowest energy that is looked at, to 1.24 eV, ε₁ is negative for one polarisation and positive for another, and that is the widest of several such stretches. But to count as hyperbolic it has to be larger in size than ε₂ in both, and no such range is 0.05 eV wide. Within that stretch it comes nearest at 0.60 eV, where ε is −18 + 65i along a, −11 + 76i along b and 12 + 44i along c."]}, "run_times": {"this_property": ["r²SCAN single point with independent-particle optics (18 atoms, 240 k-points, 120-point k-mesh for the optics, 255 bands, k·p interpolation between the k-points): 91 s on 16 vCPUs (AMD EPYC)."]}}